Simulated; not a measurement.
{"formula": "C13H9ClN2O4", "space_group": "P-1", "property": "refractive index and optical absorption", "method": {"name": "r²SCAN+rVV10 by independent particles, moved to HSE06's gap, without excitons, local fields, phonons or spin–orbit coupling", "program": "dft", "known_error": "In our tests on three crystals of molecules or rare-gas atoms the refractive index was 6 to 9% too high, partly because their relaxed cells are denser than the measured ones."}, "notes": ["Local fields, which are strong in a molecule or a molecular ion, would lower the index most along its bonds, and can halve the birefringence, though they hardly changed a carbonate's.", "The onsets rest on HSE06's gap, which is too narrow in such crystals, and leave out excitons, which lower a real edge and so take back much of that error, or reverse it. In our two tests, that gap lay 0.3 and 0.4 eV above the measured edge of absorption.", "Coordinates of k are in the reciprocal axes of the conventional cell.", "The remaining notes are on the crystal's structure and ground state.", "In a crystal of molecules, the gap in r²SCAN+rVV10 was typically 35 to 45% narrower than by G₀W₀ in our tests."], "caution": "Some of these results are doubtful; see the notes after them.", "values": {"refractive_index_at_long_wavelengths": 1.82, "electronic_permittivity": 3.3, "refractive_index_at_589_nm": 1.87, "refractive_index_at_589_nm_by_polarisation": {"at 38° from a": 1.53, "at 43° from b": 1.94, "at 47° from c": 2.09}, "birefringence_at_long_wavelengths": 0.509, "birefringence_at_589_nm": 0.563, "abbe_number": 20, "onset_of_direct_absorption_at_1_per_μm_eV": 3.24, "onset_above_band_gap_eV": 0.03, "onset_of_direct_absorption_at_10_per_μm_eV": 4.65, "direct_absorption_at_589_nm_per_μm": 0, "efficiency_of_an_ideal_solar_cell_0.5_μm_thick_by_direct_absorption_percent": 1.8}, "structure": {"cell": {"a": 7.336, "b": 9.003, "c": 9.406, "alpha": 98.13, "beta": 105.37, "gamma": 103.6}, "sites": [["C", "2i", 0.0266, 0.2055, 0.1714], ["C", "2i", 0.0467, 0.3382, 0.2769], ["C", "2i", 0.0451, 0.5469, 0.7593], ["C", "2i", 0.09, 0.8186, 0.9784], ["C", "2i", 0.1594, 0.5727, 0.9083], ["C", "2i", 0.1807, 0.7056, 0.0141], ["C", "2i", 0.238, 0.9903, 0.5651], ["C", "2i", 0.2626, 0.8727, 0.4655], ["C", "2i", 0.2921, 0.1266, 0.8359], ["C", "2i", 0.3148, 0.0041, 0.7188], ["C", "2i", 0.3505, 0.559, 0.1327], ["C", "2i", 0.3648, 0.7705, 0.521], ["C", "2i", 0.4389, 0.7881, 0.6757], ["H", "2i", 0.0287, 0.4444, 0.6764], ["H", "2i", 0.1023, 0.1212, 0.2072], ["H", "2i", 0.1061, 0.9206, 0.0616], ["H", "2i", 0.1618, 0.0735, 0.5272], ["H", "2i", 0.2001, 0.8593, 0.3448], ["H", "2i", 0.2599, 0.3731, 0.9364], ["H", "2i", 0.3879, 0.6784, 0.4464], ["H", "2i", 0.4731, 0.9136, 0.884], ["H", "2i", 0.4844, 0.2885, 0.2707], ["O", "2i", 0.1776, 0.2036, 0.7866], ["O", "2i", 0.2978, 0.6987, 0.1519], ["O", "2i", 0.3897, 0.1405, 0.9709], ["O", "2i", 0.4535, 0.5224, 0.2368], ["N", "2i", 0.2667, 0.4858, 0.9846], ["N", "2i", 0.4138, 0.9039, 0.7683], ["Cl", "2i", 0.1954, 0.3623, 0.4609]], "relaxed_in": "r²SCAN+rVV10", "starting_structure": "a measured one from the Crystallography Open Database"}, "ground_state": {"method": "r²SCAN+rVV10", "program": "dft", "energy_above_hull_meV_per_atom": 249, "magnetic_order": "none"}, "notes_on_the_results": {"notes": ["Every transition is moved up by 0.81 eV, which makes the least direct gap 3.24 eV, as in HSE06. The band gap in HSE06 is 3.21 eV, and without phonons nothing is absorbed between the two.", "The transition across r²SCAN+rVV10's least direct gap, at the zone-boundary point k = (0.5, −0.5, 0), is weak: its Kane energy 2|p|²/m is 0.07 eV, as a mean over polarisations. The first transition at that point whose mean Kane energy is 1 eV or more lies 1.85 eV higher.", "Some polarisation reaches 1 per μm at 3.24 eV, but from 3.64 to 3.87 eV none does, and only at 3.97 eV do they all. The first polarisation lies at 37° from b and the last at 20° from a, 62° apart. In between, the strongest absorption falls back to 0.00 per μm, at 3.74 eV.", "Up to 10 eV, the mean ε₂, smoothed by 0.1 eV, has 6 peaks, of which the lowest in energy and the most prominent are 0.28 at 3.4 eV, 6.1 at 5.1 eV, 3.8 at 5.6 eV and 4.8 at 6.2 eV.", "A weaker band lies below the main absorption, and the onset at 1 per μm may be either's.", "The remaining notes are on the crystal's structure and ground state.", "Its volume ends 7% smaller than in the measured structure from which it began. The calculation leaves out thermal and zero-point expansion."]}, "run_times": {"this_property": ["HSE06 single point with band energies (58 atoms, 18 k-points, bands at 6 k-points): 26 s on 32 vCPUs (AMD EPYC).", "r²SCAN+rVV10 single point with independent-particle optics (58 atoms, 36 k-points, 241 bands, k·p interpolation between the k-points): 38 s on 16 vCPUs (AMD EPYC).", "r²SCAN+rVV10 single point with independent-particle optics (58 atoms, 36 k-points, 1 k-point for the optics, 75 empty bands): 40 s on 16 vCPUs (AMD EPYC).", "Together these used 35 vCPU-minutes."]}}